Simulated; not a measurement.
{"film": "amorphous Ga–Zn oxide (Ga:Zn = 2:1)", "defect": "one added H", "method": "Plane-wave PAW DFT in VASP 6.6.1, with the potentials In_d, Ga_d_GW, Zn, O and H, at 450 eV, in a periodic amorphous cell of about 72 metal atoms, made self-consistent at the one k-point (¼, ¼, ¼). Each run begins with a rough one in PBEsol, which in a charged cell gives a BRMIX warning, as it starts from neutral atoms. Every run is a single point at a structure that r²SCAN relaxed in our DFT code, in a cell that a learned potential had quenched. A defect's structure is a minimum from a search about one site. It needn't be the lowest there, nor its charge the stable one. The cell has one defect for about 100 O, and a uniform background cancels any charge. Its O are matched to the perfect film's by the least movement, which also names any vacant site, and a distance from the defect is from the nearest of that site and its H. r²SCAN and LAK are meta-GGAs, and HSE06 is a screened hybrid. A quadrupole coupling, as NMR sees it, is C_Q = eQV_zz/h, where V_zz is the largest principal value in size of the electric field gradient at the nucleus, with the atoms at rest and no spin. η is that tensor's asymmetry, from 0 to 1, and near 1 the sign of C_Q means little. Q is 2.85783 for ²H, −25.58 for ¹⁷O, 772 for ¹¹⁵In, 107 for ⁷¹Ga and 122 for ⁶⁷Zn, in mb (Pyykkö, Mol. Phys. 116, 1328, 2018), the last good to 8%. The cores are frozen, so their polarisation is left out. The atoms described are any H, any hydroxyl's O, the nearest metal to any H on metal and, where electrons are trapped, the nearby metal or pair of metals whose spheres gain most s electrons in r²SCAN. Beside an H, those must also match the metals that hold the electrons in our DFT code. If that leaves no O or no metal, the most changed one is added, which is that within 4 Å whose 1s level the defect moves most, up or down. In, Ga and Zn count as bonded to O within 2.65, 2.35 and 2.5 Å, and to H within 2.45, 2.2 and 2.25, and H to O within 1.3.", "film's_making": "The film is modelled by 8 cubic, periodic and stoichiometric cells of 168 atoms, with no surface and no hydrogen of their own. A learned potential cooled each from a melt, at 10 K/ps from 1,900 to 700 K, at no pressure. r²SCAN relaxed the cells to zero pressure, though a cube keeps a shear stress of about 1 GPa, and aged them: it put a vacancy (neutral, and +2) or a proton at each O, or a hydride beside each metal atom, relaxed, undid that and relaxed again, and kept any form that was over 0.04 eV lower with no O–O or metal–metal bond. A wider search can still find lower ones. A sputtered or ALD film isn't made so, and its structure may differ.", "known_errors": "Against PySCF's r²SCAN with all electrons in 11 small molecules, the gradients at In, Ga and Zn were on average 10 to 12% too small with the usual potentials, and 2 to 4% with semicore ones, which free the next s and p shells. With either they were about 4% too small at O, and 3% too large at H. In four cells of amorphous InGaZnO₄, semicore potentials raised In's by 10%, Ga's by 9% and Zn's by 4%. No value here is corrected for that. In five defects' cells with the usual potentials, a cutoff of 600 eV or four k-points moved an element's in r²SCAN by under 1% on average. No larger cell was tried, and no second code has repeated a film.", "lab_check": "Against seven measured couplings of Zn, Ga and O in crystalline oxides and hydroxides, r²SCAN's median miss was 20%, which misses our bar of 15%, LAK's 20% and HSE06's 18%. r²SCAN's were 20 to 26% too small at three Ga, 43% at the one Zn, and up to 17% too large at three O. With semicore potentials, which we tried afterwards, its median miss was 18%. We found none at In or H, or in a film.", "series": "Quadrupole couplings: added H atoms in amorphous Ga–Zn oxide (Ga:Zn = 2:1)", "cell": {"name": "cell 4, site 103", "atoms_with_no_defect": "Ga48 Zn24 O96", "side_Å": 12.8, "film's_density_g/cm³": 5.08}, "charge": "+1", "hydrogen_is": "a hydroxyl", "atoms_within_4_Å_of_the_defect_or_described_below,_by_their_numbers_in_this_cell,_xyz_in_Å": "H 168: 0.00 0.00 0.00; O 135: -0.44 0.12 0.87; O 157: 0.26 0.60 -1.68; Ga 35: 0.25 1.62 1.75; Zn 53: -1.72 0.74 -1.65; Ga 11: -1.53 -1.36 1.59; O 103: -1.18 -2.37 0.07; O 97: 0.78 2.67 0.18; Ga 38: 0.86 2.38 -1.65; O 154: 2.35 -0.19 1.99; Ga 28: 0.94 -0.55 -2.94; O 153: -0.17 -1.86 2.76; O 101: -1.92 2.55 -1.00; Ga 17: 1.70 -1.90 2.35; O 92: -2.93 -0.78 -1.76; O 108: -1.45 2.51 1.98; O 164: 1.89 -2.92 0.85; O 102: 3.48 -0.78 -0.62; Ga 40: -2.21 -2.50 -1.45; O 94: -2.69 -0.20 2.56; Zn 49: 0.24 -3.72 0.28; O 119: 1.60 -2.24 -2.55; O 155: -0.29 0.94 3.65; Zn 70: 2.79 -2.61 -0.88; O 151: 1.73 2.40 2.61", "nuclei": [{"nucleus": "²H of atom 168", "is": "a hydroxyl's H", "neighbours_(and_how_many_O_each_metal_has)": "nearest O at 0.980 and 1.80 Å; its O has Ga at 1.87 Å (5 O), Ga at 1.98 Å (5 O)", "C_Q_MHz": {"r²SCAN": 0.243, "LAK": 0.242, "HSE06": 0.244}, "η": {"r²SCAN": 0.1, "LAK": 0.1, "HSE06": 0.1}}, {"nucleus": "¹⁷O of atom 135", "is": "a hydroxyl's O", "neighbours_(and_how_many_O_each_metal_has)": "Ga at 1.87 Å (5 O), Ga at 1.98 Å (5 O); H at 0.980 Å", "from_the_defect_Å": 0.98, "in_the_perfect_film": "Ga at 1.83 Å (5 O), Ga at 1.85 Å (4 O), Zn at 1.99 Å (4 O)", "moved_from_there_Å": 0.24, "in_the_perfect_film_in_r²SCAN": {"C_Q_MHz": 5.58, "η": 0.84}, "C_Q_MHz": {"r²SCAN": 7.24, "LAK": 7.04, "HSE06": 7.4}, "η": {"r²SCAN": 0.53, "LAK": 0.61, "HSE06": 0.51}}, {"nucleus": "⁶⁷Zn of atom 53", "is": "the most changed metal within 4 Å", "neighbours": "O at 1.93, 1.94, 1.99 and 2.05 Å; nearest metal Zn at 2.68 Å", "from_the_defect_Å": 2.5, "in_the_perfect_film": "O at 1.94, 1.96, 1.99 and 2.01 Å; nearest metal Zn at 3.01 Å", "moved_from_there_Å": 0.7, "in_the_perfect_film_in_r²SCAN": {"C_Q_MHz": 8.8, "η": 0.31}, "C_Q_MHz": {"r²SCAN": -18.0, "LAK": -18.2, "HSE06": -18.8}, "η": {"r²SCAN": 0.9, "LAK": 0.91, "HSE06": 0.87}}], "other_atoms_within_4_Å": {"columns": "the atom (and its neighbours), its distance from the defect in Å, C_Q in MHz in the perfect film in r²SCAN, the same here in r²SCAN, LAK and HSE06, and η here in r²SCAN", "rows": ["O 157 (Ga2Zn) 1.80 5.45 4.14 3.89 4.28 0.56", "Ga 35 (5 O) 2.40 -24.5 -18.8 -19.0 -19.4 0.48", "Ga 11 (5 O, was 4 O) 2.59 13.5 -18.4 -18.8 -19.4 0.67", "O 103 (Ga2Zn) 2.65 6.11 5.96 5.60 6.14 0.32", "O 97 (Ga3) 2.78 6.18 6.21 5.82 6.44 0.32", "Ga 38 (4 O) 3.03 11.2 12.5 12.6 13.1 0.95", "O 154 (Ga3) 3.09 3.95 4.07 3.81 4.24 0.44", "Ga 28 (4 O) 3.13 11.6 -8.8 -8.8 -9.1 0.15", "O 153 (Ga3) 3.33 5.93 6.06 5.76 6.22 0.51", "O 101 (GaZn2) 3.35 5.20 4.89 4.65 -5.03 0.97", "Ga 17 (4 O) 3.47 -15.9 -15.6 -15.6 -16.5 0.27", "O 92 (GaZn3) 3.51 3.35 2.90 2.81 2.95 0.93", "O 108 (Ga3Zn) 3.51 1.99 2.14 2.06 2.22 0.51", "O 164 (GaZn2) 3.58 4.06 4.60 4.19 4.80 0.93", "O 102 (Ga2Zn) 3.62 4.45 4.10 3.76 4.30 0.16", "Ga 40 (4 O) 3.64 6.2 7.6 7.6 7.9 0.56", "O 94 (Ga3) 3.72 5.86 6.14 5.77 6.34 0.69", "Zn 49 (4 O) 3.74 -10.4 10.8 10.7 11.2 0.94", "O 119 (Ga2Zn) 3.75 5.17 5.23 4.94 5.39 0.34", "O 155 (Ga3) 3.78 5.60 5.55 5.24 5.72 0.23", "Zn 70 (4 O, was 3 O) 3.92 43.5 14.7 15.1 15.0 0.53", "O 151 (Ga2Zn) 3.94 5.12 4.90 4.61 5.08 0.69"]}, "run_times": ["r²SCAN ground state, with core levels and field gradients, in VASP, 2 runs (168 to 169 atoms): 440 to 762 s each on 16 vCPUs (AMD EPYC, Intel Xeon).", "LAK ground state, with core levels and field gradients, in VASP (169 atoms): 583 s on 16 vCPUs (AMD EPYC).", "HSE06 ground state, with core levels and field gradients, in VASP (169 atoms): 2,205 s on 16 vCPUs (Intel Xeon)."]}